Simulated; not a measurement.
{"formula": "MnZn4", "space_group": "C2/m", "property": "relaxed structure and formation energy", "method": {"name": "r²SCAN", "program": "dft", "known_error": "On magnetic metals in our tests, it missed measured formation enthalpies by 0.08 eV per atom and volumes by 2% on average. Its competing phases and elements may have used any of our builds. Put on one zero, their energies agreed within 0.13 meV per atom in nine of ten, but about one magnetic run in fifty ended in another state."}, "notes": ["A learned potential took the relaxation's first steps, and DFT finished it. No distortion of lower symmetry was looked for, except any that an order of spins or orbitals brings, so the crystal may be unstable against one.", "The hull is built from a list of measured and predicted phases of these elements, in the same method. Most of those were relaxed by a learned potential and then loosely by DFT, which in a few left the potential's cell as it was.", "In our tests the cohesive energies of 22 transition metals missed by 0.4 eV per atom on average, and a compound carries its elements' errors in proportion.", "The states at the Fermi level are averaged over about 0.1 eV.", "A label such as Zn1 counts that element's sites, in the structure's order.", "The formation energy is relative to antiferromagnetic δ-Mn (lower in r²SCAN than its usual form) and hcp Zn.", "Our list of phases has no other structure of this formula, so none was compared.", "r²SCAN can give a metal moments that are too large, or that the real one lacks, and can choose the wrong order."], "caution": "Some of these results are doubtful; see the notes after them.", "structure": {"cell": {"a": 8.1, "b": 3.941, "c": 5.862, "beta": 131.09}, "sites": [["Mn", "2a", 0, 0, 0], ["Zn", "4i", 0.2017, 0, 0.6094], ["Zn", "4i", 0.4088, 0, 0.2068]], "relaxed_in": "r²SCAN", "before_relaxation": {"source": "a calculated one from the Alexandria database", "space_group": "I4/m", "cell": {"a": 6.077, "c": 3.89}, "sites": [["Mn", "2a", 0, 0, 0], ["Zn", "8h", 0.2032, 0.4038, 0]]}}, "values": {"formation_energy_eV_per_atom": -0.039, "energy_above_hull_meV_per_atom": 42, "cohesive_energy_eV_per_atom": 1.86, "band_gap_eV": 0.0, "states_at_fermi_level_per_eV_per_atom": 0.31, "unenhanced_sommerfeld_coefficient_mJ_per_K2_per_mol_of_atoms": 0.74, "density_g_per_cm3": 7.45, "volume_Å3_per_atom": 14.1, "magnetic_order": "antiferromagnetic", "kind_of_order_is_decided_in_this_method": true, "net_moment_μB_per_formula_unit": 0.0, "dimensions_of_bonding": 3, "is_polar": false, "nearest_neighbours_Å": {"Zn–Zn": 2.58, "Mn–Zn": 2.66}, "neighbours": {"Mn": "12 Zn at 2.66 to 2.79 Å [cuboctahedron]", "Zn1": "9 Zn at 2.58 to 2.78 Å and 3 Mn (2 at 2.77 and 1 at 2.79 Å) [cuboctahedron]", "Zn2": "9 Zn at 2.58 to 2.86 Å and 3 Mn (2 at 2.66 and 1 at 2.68 Å) [cuboctahedron]"}, "shortest_distances_of_other_pairs_Å": {"Mn–Mn": 3.94}, "lowest_mixture_of_other_formulas": [{"formula": "MnZn3", "space_group": "Pm-3m", "share_of_atoms": 0.8, "formation_energy_eV_per_atom": -0.101, "structure_is_from": "the Materials Project"}, {"formula": "Zn", "share_of_atoms": 0.2}], "energy_above_that_mixture_meV_per_atom": 42}, "notes_on_the_results": {"notes": ["The crystal's relaxation began in space group I4/m with 5 atoms in the primitive cell, and didn't keep that symmetry."]}, "run_times": {"relaxation_and_ground_state": ["The learned potential PET-OMat, first guess at the structure, which DFT may not use (5 atoms): 8 s on 4 vCPUs (AMD EPYC).", "r²SCAN single point, 6 runs (spin-polarised): from 6 s (5 atoms, 160 k-points) to 19 s (5 atoms, 1,215 k-points) on 4 vCPUs (Intel Xeon), summing to 68 s.", "r²SCAN single point, 6 runs (spin-polarised): from 8 s (10 atoms, 324 k-points, light settings) to 20 s (10 atoms, 648 k-points) on 16 vCPUs (AMD EPYC), summing to 68 s.", "r²SCAN relaxation, 4 runs (spin-polarised): from 5 s (5 atoms, 640 k-points, 5 steps) to 23 s (10 atoms, 648 k-points, 6 steps) on 16 vCPUs, summing to 70 s.", "r²SCAN single point with band energies (10 atoms, 648 k-points, bands at 414 k-points, spin-polarised): 24 s on 16 vCPUs (AMD EPYC).", "Together these used 48 vCPU-minutes."]}}